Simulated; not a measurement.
{"formula": "BeP2", "space_group": "P4_12_12", "property": "Seebeck coefficient against doping and temperature", "of": {"carriers": "electrons"}, "method": {"name": "Boltzmann equation at a constant relaxation time, on r²SCAN's bands with spin–orbit coupling", "program": "The DFT code and BoltzTraP2 26.3.1", "known_error": "In our only tests with gaps over 1 eV in r²SCAN, on three oxides and TiCoSb, whose gaps reach 2.2 eV, it fell short of all 14 measured coefficients, typically by a third. Our checks add no k-points between the lines that a note describes, so a value can occasionally be off by several times what they show, above all where many bands cross near an edge, as in a supercell."}, "notes": ["Each mass is that of one parabolic band with as many electrons and the same conductivity or Seebeck coefficient.", "The values without an axis are for grains of all orientations side by side.", "While one sign of carrier conducts, the coefficient depends on how the relaxation time changes with energy, and not on its length. The second set of values has scattering in proportion to the density of states, which in doped crystals missed measurements by more, nearly always falling short, and sometimes had the wrong sign.", "The highest power factor is sought among the dopings of 10¹⁷ to 10²¹ per cm³ that give the coefficient the carriers' own sign, and leave the Fermi level within 0.5 eV of the gap.", "Doping only moves the Fermi level in the static crystal's bands, which is crude at 10²¹ per cm³. Phonon drag and polarons are left out, and whether the crystal can be so doped or so heated isn't calculated.", "The remaining notes are on the crystal's structure and ground state.", "The gap in r²SCAN is typically 20 to 30% too narrow, by our tests."], "structure": {"cell": {"a": 4.798, "c": 17.114}, "sites": [["Be", "8b", 0.1467, 0.343, 0.303], ["P", "8b", 0.0083, 0.9827, 0.6257], ["P", "8b", 0.1696, 0.6798, 0.0525]], "relaxed_in": "r²SCAN", "starting_structure": "a guess, made by putting other elements into another crystal's structure, and relaxing or resizing it with learned potentials"}, "values": {"net_doping_per_cm3": [1e+18, 1e+19, 1e+20, 1e+21], "seebeck_coefficient_microvolt_per_K": {"300 K": [-554, -356, -162, -38], "600 K": [-625, -426, -231, -73], "900 K": [-670, -472, -276, -105]}, "seebeck_coefficient_with_scattering_by_density_of_states_microvolt_per_K": {"300 K": [-535, -338, -146, -15], "600 K": [-600, -402, -206, -46], "900 K": [-640, -442, -245, -75]}, "seebeck_coefficient_by_axis_microvolt_per_K": {"a": {"300 K": [-551, -353, -159, -49], "600 K": [-625, -427, -232, -90], "900 K": [-679, -482, -287, -125]}, "c": {"300 K": [-558, -360, -166, null], "600 K": [-624, -426, -229, null], "900 K": [-658, -460, -262, -72]}}, "conductivity_over_relaxation_time_1e18_per_ohm_m_s": {"300 K": [0.03, 0.3, 3.0, 25], "600 K": [0.029, 0.29, 2.8, 24], "900 K": [0.027, 0.27, 2.7, 24]}, "conductivity_over_relaxation_time_by_axis_1e18_per_ohm_m_s": {"a": {"300 K": [0.026, 0.26, 2.5, 21], "600 K": [0.024, 0.24, 2.3, 22], "900 K": [0.023, 0.23, 2.3, 22]}, "c": {"300 K": [0.04, 0.4, 4.0, 33], "600 K": [0.038, 0.38, 3.8, 30], "900 K": [0.035, 0.35, 3.5, 27]}}, "undoped_seebeck_coefficient_microvolt_per_K": {"900 K": -19}, "undoped_seebeck_coefficient_with_scattering_by_density_of_states_microvolt_per_K": {"900 K": -167}, "undoped_seebeck_coefficient_by_axis_microvolt_per_K": {"a": {"900 K": -68}, "c": {"900 K": null}}, "undoped_conductivity_over_relaxation_time_1e18_per_ohm_m_s": {"900 K": 0.00078}, "undoped_conductivity_over_relaxation_time_by_axis_1e18_per_ohm_m_s": {"a": {"900 K": 0.00063}, "c": {"900 K": 0.0011}}, "undoped_carriers_of_each_sign_per_cm3": {"900 K": 1.5e+16}, "fermi_level_above_the_conduction_band_bottom_eV": {"300 K": [-0.11, -0.04, 0.03, 0.24], "600 K": [-0.26, -0.14, -0.01, 0.23], "900 K": [-0.43, -0.25, -0.06, 0.22]}, "conductivity_mass_in_electron_masses": {"300 K": [0.93, 0.93, 0.95, 1.1], "600 K": [0.99, 0.99, 1.0, 1.2], "900 K": [1.0, 1.0, 1.1, 1.2]}, "seebeck_mass_in_electron_masses": {"300 K": [1.6, 1.6, 1.5, 1.3], "600 K": [1.4, 1.4, 1.3, 1.2], "900 K": [1.3, 1.3, 1.3, 1.3]}, "highest_power_factor_over_relaxation_time_1e10_W_per_m_K2_s": {"300 K": 7.8, "600 K": 17, "900 K": 28}, "doping_at_that_power_factor_per_cm3": {"300 K": 1e+20, "600 K": 2e+20, "900 K": 5e+20}, "seebeck_coefficient_at_that_power_factor_microvolt_per_K": {"300 K": -165, "600 K": -160, "900 K": -152}, "gap_of_these_bands_eV": 1.54}, "ground_state": {"method": "r²SCAN", "program": "dft", "energy_above_hull_meV_per_atom": 22, "magnetic_order": "none"}, "notes_on_the_results": {"notes": ["The bands have a gap of 1.54 eV, against a gap of 1.54 eV without spin–orbit coupling.", "The sums count the calculated bands' states within 1.2 eV of the band edges, with BoltzTraP2's limit on the Fermi function's argument (fd._FD_XMAX) set to 60. For the second set, our script finds the mean squared velocity at each energy in bins of 0.005 meV, on up to eight randomly shifted k-meshes.", "BoltzTraP2 interpolated the bands from 612 k-points that symmetry leaves distinct, and misses further points near the edges by about 1 meV. The crystal's lattice planes lie up to 17.1 Å apart, so each k-point near a band edge was put on a line of 16 across the zone, at right angles to those planes. As a check, the sums were repeated with lines of half as many, and with a Fourier series that is smoother from one line to the next, each time with other random shifts. That changes the given tables of Seebeck coefficients and conductivities by 5% or less, with a coefficient's size taken as at least 86 μV/K and at most 500. Any that it changes by over 5%, or doesn't give, is null, as is an axis's coefficient wherever its conductivity is. So is any mass or power factor that rests on one, or itself changes by over 10%, or whose best doping isn't settled.", "The undoped values hang on the gap, and the coefficient above all on the assumption that electrons and holes have the same relaxation time. At 900 K they hold only for a perfect crystal, since a real one's defects can outnumber so few carriers. At 300 and 600 K so few carriers cross the gap that they aren't given.", "The remaining notes are on the crystal's structure and ground state.", "The crystal lies 22 meV per atom above another structure of this formula, one from the Materials Project in space group C2/c."]}, "run_times": {"this_property": ["r²SCAN+SOC single point with band energies, 3 runs (24 atoms, 32 k-points): from 28 s (bands at 24 k-points) to 75 s (bands at 107 k-points) on 16 vCPUs (AMD EPYC), summing to 2.6 min.", "r²SCAN+SOC single point with band energies, 2 runs (24 atoms, 32 k-points): 4.3 min (bands at 226 k-points) and 12 min (bands at 227 k-points) on 16 vCPUs (Intel Xeon).", "BoltzTraP2, band interpolation and Boltzmann transport, 3 runs (24 atoms, 38 bands): from 17 s (326 irreducible k-points) to 36 s (612 irreducible k-points) on 4 vCPUs (AMD EPYC), summing to 84 s.", "Together these used 5.3 vCPU-hours."]}}